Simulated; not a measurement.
{"formula": "Ag2In8Sn", "space_group": "P-1", "property": "electric field gradients and quadrupole couplings", "method": {"name": "r²SCAN", "program": "dft", "known_error": "In our tests on 74 crystals, 83 quadrupole couplings of various elements lay typically 10% from the measured ones, and within 25% four times in five, though small ones can be far off."}, "notes": ["The gradients are for atoms at rest. Vzz is the tensor's principal value of largest size. A coupling is the size of eQVzz/h, for the isotope's tabulated quadrupole moment Q (Stone, IAEA, INDC(NDS)-0833, 2021). A site's number counts its element's sites in the structure's order.", "Spin–orbit coupling is left out, which can move the gradients at and beside In and Sn. In our tests it moved some heavy elements' by next to nothing, and Bi's in Bi₂Se₃ by over half.", "The remaining notes are on the crystal's structure and ground state.", "r²SCAN puts grey tin, the reference for Sn, about 0.1 eV per atom too far below white tin, the metal (against the real difference in Mehl et al., arXiv:2010.07168). So a metal's formation energy can be about 0.1 eV too high for each Sn atom, as our fit to measured intermetallics also finds, with a wide scatter. That changes its energy above the hull only where elemental Sn is a competing phase."], "caution": "Some of these results are doubtful; see the notes after them.", "values": {"sites": {"Ag": {"Vzz_1e21_V_per_m2": 2.66, "asymmetry": 0.76}, "In1": {"Vzz_1e21_V_per_m2": -9.87, "asymmetry": 0.76, "Vzz_axis": "at 34° to its shortest bond (to Ag)", "isotope": "115In", "quadrupole_coupling_size_MHz": 184, "highest_NQR_line_MHz": 29.2}, "In2": {"Vzz_1e21_V_per_m2": -9.13, "asymmetry": 0.44, "Vzz_axis": "at 35° to its shortest bond (to Ag)", "isotope": "115In", "quadrupole_coupling_size_MHz": 170, "highest_NQR_line_MHz": 27.9}, "In3": {"Vzz_1e21_V_per_m2": -2.12, "asymmetry": 0.84, "Vzz_axis": "towards a neighbouring In", "isotope": "115In", "quadrupole_coupling_size_MHz": 39.6, "highest_NQR_line_MHz": 6.2}, "In4": {"Vzz_1e21_V_per_m2": -3.32, "asymmetry": 0.49, "Vzz_axis": "towards a neighbouring In", "isotope": "115In", "quadrupole_coupling_size_MHz": 62.0, "highest_NQR_line_MHz": 10.1}, "Sn": {"Vzz_1e21_V_per_m2": -8.48, "asymmetry": 0.33}}}, "structure": {"cell": {"a": 3.296, "b": 6.861, "c": 12.535, "alpha": 80.21, "beta": 81.46, "gamma": 89.04}, "sites": [["Ag", "2i", 0.3525, 0.4044, 0.3282], ["In", "2i", 0.1349, 0.9409, 0.6803], ["In", "2i", 0.091, 0.2943, 0.7928], ["In", "2i", 0.2619, 0.7112, 0.4692], ["In", "2i", 0.4532, 0.3336, 0.0982], ["Sn", "1a", 0, 0, 0]], "relaxed_in": "r²SCAN", "starting_structure": "a calculated one from the Alexandria database"}, "ground_state": {"method": "r²SCAN", "program": "dft", "energy_above_hull_meV_per_atom": 50, "magnetic_order": "none"}, "notes_on_the_results": {"notes": ["At In3, a coarser mesh of k-points changes the gradient by 9%.", "At In4, a coarser mesh of k-points changes the gradient by 9%.", "By Löwdin's projections, In1's p orbital along the axis of Vzz holds 0.75 electrons, and the two across it 0.59 each on average; In2's p orbital along the axis of Vzz holds 0.72 electrons, and the two across it 0.57 each on average; In4's p orbital along the axis of Vzz holds 0.62 electrons, and the two across it 0.57 each on average. These counts move charge from anions to cations, so they compare only between sites with like neighbours, and to about 0.03 electron. In our tests an imbalance of under 0.2 electron followed the gradient poorly.", "At Ag and Sn, a coarser mesh of k-points may change the gradient by up to a quarter, or by 0.04 × 10²¹ V/m² where it is small.", "Where the asymmetry is near 1, Vzz's sign and axis say little.", "The remaining notes are on the crystal's structure and ground state.", "The crystal's relaxation moved far from the starting structure."]}, "run_times": {"this_property": ["r²SCAN single point with electric field gradients, 2 runs (11 atoms): 24 s (360 k-points) and 32 s (784 k-points) on 16 vCPUs (AMD EPYC).", "r²SCAN single point (11 atoms, 360 k-points): 60 s on 16 vCPUs (Intel Xeon).", "Together these used 31 vCPU-minutes."]}}